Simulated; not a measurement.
{"formula": "Be", "space_group": "P6_3/mmc", "property": "relaxed structure and ground state", "method": {"name": "PBE0", "program": "dft", "in_general": "The crystal is relaxed with density functional theory in a plane-wave PAW code, using PBE0, a hybrid functional with a quarter of exact exchange, with spin. DFT starts from a learned potential's guess (PET-MAD or PET-OMat) where that lies near the starting structure, and from the starting structure too where the guess goes far. A few collinear magnetic orders are tried wherever a moment survives, and the relaxation keeps the starting symmetry unless such an order lowers it. All this is at 0 K, for perfectly ordered crystals, without zero-point energy, spin–orbit coupling, a Hubbard U or long-range dispersion forces. Here r²SCAN relaxes each crystal first and searches its magnetic orders. PBE0 then relaxes it again on a coarser k-mesh, and its energy is corrected to the usual mesh by the change that r²SCAN shows between the two. In HSE06, where we tested it, that leaves an error of about 2 meV per atom in an insulator, and up to 20 in a metal. Where both functionals give a crystal no moments and a gap of over 0.15 eV, and r²SCAN shows that the coarser mesh displaces its structure, that is corrected in the same way."}, "notes": ["PBE0 began from r²SCAN's result, and ran on a coarser k-mesh. Its energy is corrected to the usual mesh by the change that r²SCAN shows between the two, which in a metal leaves it uncertain by 5 to 20 meV per atom."], "values": {"volume_Å3_per_atom": 7.87, "density_g_per_cm3": 1.9, "formation_energy_eV_per_atom": 0.0, "band_gap_eV": 0.0, "magnetic_order": "none"}, "structure": {"cell": {"a": 2.264, "c": 3.548}, "sites": [["Be", "2c", "1/3", "2/3", 0.25]], "relaxed_in": "PBE0", "starting_structure": "a measured one from the Crystallography Open Database", "before_relaxation": {"space_group": "P6_3/mmc", "cell": {"a": 2.285, "c": 3.584}, "sites": [["Be", "2c", "1/3", "2/3", 0.25]]}}, "measured": ["Measured at an unlisted temperature: a = 2.285 Å and c = 3.584 Å (Acta Crystallographica, Section B 40, 169, 1984; COD 9017314). The relaxed volume is 2.8% smaller."], "notes_on_the_results": {"notes": ["Relaxed Be: space group P6_3/mmc, 2 atoms in the primitive cell, 7.87 Å³ per atom, 1.90 g/cm³", "Neighbours: Be has 12 Be (6 at 2.20 and 6 at 2.26 Å) [anticuboctahedron].", "Formation energy: 0.000 eV per atom, from hcp Be (space group P6_3/mmc).", "Magnetism: no moments.", "r²SCAN had relaxed the crystal to 7.90 Å³ per atom.", "Band gap (PBE0): none, so it is a metal."]}, "run_times": {"this_calculation": ["r²SCAN single point, 3 runs (2 atoms): from 2 s (700 k-points, spin-polarised) to 4 s (15,979 k-points) on 4 vCPUs (Intel Xeon), summing to 8 s.", "r²SCAN relaxation (2 atoms, 6,776 k-points, 5 steps): 5 s on 4 vCPUs (Intel Xeon 6975P-C).", "r²SCAN relaxation (2 atoms, 15,979 k-points, 4 steps): 8 s on one H100 GPU.", "PBE0 relaxation (2 atoms, 3,179 k-points, 5 steps): 61 s on 16 vCPUs (AMD EPYC).", "Together these used 17 vCPU-minutes and 8 s of an H100."]}}